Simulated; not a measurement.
{"formula": "LiLaSb2", "space_group": "P4/nmm", "property": "relaxed structure and formation energy", "method": {"name": "r²SCAN+rVV10", "program": "dft"}, "notes": ["A learned potential took the relaxation's first steps, and DFT finished it. No distortion of lower symmetry was looked for, except any that an order of spins or orbitals brings, so the crystal may be unstable against one.", "The values with spin–orbit coupling rest on a further run, with no atom moved. All the others leave it out.", "The hull is built from a list of measured and predicted phases of these elements, in the same method. Most of those were relaxed by a learned potential and then loosely by DFT, which in a few left the potential's cell as it was.", "The states at the Fermi level are averaged over about 0.1 eV.", "A label such as Sb1 counts that element's sites, in the structure's order.", "Our list of phases has no other structure of this formula, so none was compared."], "values": {"formation_energy_eV_per_atom": -1.064, "energy_above_hull_meV_per_atom": 0, "cohesive_energy_eV_per_atom": 3.92, "band_gap_eV": 0.0, "states_at_fermi_level_per_eV_per_atom": 0.2, "unenhanced_sommerfeld_coefficient_mJ_per_K2_per_mol_of_atoms": 0.47, "density_g_per_cm3": 6.1, "volume_Å3_per_atom": 26.5, "magnetic_order": "none", "formation_energy_with_spin_orbit_eV_per_atom": -1.068, "band_gap_with_spin_orbit_eV": 0.0, "states_at_fermi_level_with_spin_orbit_per_eV_per_atom": 0.2, "dimensions_of_bonding": 3, "is_polar": false, "nearest_neighbours_Å": {"Li–Sb": 2.8, "Sb–Sb": 3.08, "La–Sb": 3.29}, "neighbours": {"Li": "4 Sb at 2.80 Å, 4 Li at 3.08 Å and 4 La at 3.66 Å", "La": "8 Sb (4 at 3.29 and 4 at 3.43 Å) and 4 Li at 3.66 Å", "Sb1": "4 Sb at 3.08 Å and 4 La at 3.43 Å", "Sb2": "4 Li at 2.80 Å and 4 La at 3.29 Å"}, "lowest_mixture_of_other_formulas": [{"formula": "LaSb2", "space_group": "Cmce", "share_of_atoms": 0.5, "formation_energy_eV_per_atom": -1.043, "structure_is_from": "the Materials Project"}, {"formula": "Li3LaSb2", "space_group": "P-3m1", "share_of_atoms": 0.5, "formation_energy_eV_per_atom": -1.025, "structure_is_from": "the Materials Project"}], "energy_above_that_mixture_meV_per_atom": -30}, "structure": {"origin_choice": 2, "cell": {"a": 4.35, "c": 11.205}, "sites": [["Li", "2a", 0.75, 0.25, 0], ["La", "2c", 0.25, 0.25, 0.2629], ["Sb", "2b", 0.75, 0.25, 0.5], ["Sb", "2c", 0.25, 0.25, 0.8422]], "relaxed_in": "r²SCAN+rVV10", "before_relaxation": {"source": "a calculated one from the Open Quantum Materials Database", "space_group": "P4/nmm", "origin_choice": 2, "cell": {"a": 4.372, "c": 11.129}, "sites": [["Li", "2a", 0.75, 0.25, 0], ["La", "2c", 0.25, 0.25, 0.2631], ["Sb", "2b", 0.75, 0.25, 0.5], ["Sb", "2c", 0.25, 0.25, 0.8409]]}}, "notes_on_the_results": {"notes": ["The formation energy is relative to bcc Li, double hcp La and rhombohedral Sb.", "The relaxed crystal is itself among the listed phases, one built by analogy with a form of LiLaBi₂.", "No moments survive from a start with parallel spins.", "It has no gap, as the valence and conduction bands overlap, by at least 0.44 eV.", "With spin–orbit coupling it has no gap, as the valence and conduction bands overlap by at least 0.56 eV. Without it there is none, as they overlap by at least 0.44 eV. The two overlaps come from different k-points, so a change in them needn't all be the coupling's."], "on_the_method": {"known_error": "On compounds with a large volume per atom in our tests, it missed measured formation enthalpies by 0.06 eV per atom and volumes by 1.7% on average. Its competing phases and elements may have used any of our builds. Put on one zero, their energies agreed within 0.13 meV per atom in nine of ten, but about one magnetic run in fifty ended in another state."}}, "run_times": {"relaxation_and_ground_state": ["The learned potential PET-MAD, first guess at the structure, which DFT may not use (8 atoms): 13 s on 4 vCPUs (Intel Xeon).", "r²SCAN+rVV10 single point, 4 runs (8 atoms): from 7 s (144 k-points, light settings) to 16 s (384 k-points) on 4 vCPUs (Intel Xeon), summing to 49 s.", "r²SCAN+rVV10 relaxation, 2 runs (8 atoms): 19 s (196 k-points, 6 steps) and 20 s (384 k-points, 4 steps) on 16 vCPUs (Intel Xeon).", "r²SCAN+rVV10 single point with band energies, 2 runs (8 atoms, 200 k-points): 9 s (bands at 121 k-points) and 12 s (bands at 357 k-points) on 16 vCPUs (Intel Xeon).", "r²SCAN+rVV10 single point with band energies, 2 runs (8 atoms, 200 k-points): 16 s (bands at 20 k-points) and 21 s (bands at 31 k-points) on 4 vCPUs (Intel Xeon).", "r²SCAN+rVV10 single point with density of states (8 atoms, 147 k-points, 1,176-point k-mesh for the density of states): 7 s on 16 vCPUs (AMD EPYC).", "r²SCAN+rVV10+SOC single point with density of states (8 atoms, 147 k-points, 1,176-point k-mesh for the density of states): 61 s on 16 vCPUs (Intel Xeon).", "r²SCAN+rVV10+SOC single point with band energies (8 atoms, 147 k-points, bands at 12 k-points): 12 s on 16 vCPUs (Intel Xeon).", "Together these used 44 vCPU-minutes."]}}